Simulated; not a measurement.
{"formula": "MgRhIn", "space_group": "P4_2/mmc", "property": "orbital make-up of the electronic states", "method": {"name": "r²SCAN, with Löwdin's projections of the states", "program": "our DFT code", "known_error": "In our tests on 61 crystals, our DFT code and VASP agreed within 0.05 eV on a centre and 1 point on a share nine times in ten, but another choice of orbitals often changes a share by 10 to 60% of itself, and typically moves a centre by 0.1 eV, or by 0.3 for an early metal's d and 0.7 for a metal's p."}, "notes": ["Our DFT code projects the states on free atoms' orbitals, made orthogonal by Löwdin's method, and our own script averages over energy, so counts and shares are approximate.", "A shell's centre is the mean energy of the middle 80% of its filled states, over all its element's atoms, and its marks are the means around their 10% and 90% points. Its count includes its share of the bonds, so a formally empty shell has one too.", "Energies are from the Fermi level, and states are counted down to −12 eV, or −17 for In 5s and In 5p. A shell may have gaps between its marks, so its centre is a mean and needn't be a level. Weight in a distant band can pull a mark far out, and the centre too.", "Densities of states are of both spins, and are converged to about 5%, except beside narrow peaks and in dips. Those at the Fermi level are averaged over about 0.1 eV, so beside a steep edge they take in its tail.", "The rest of the states lies in shells that aren't named, such as most elements' outer s, or in no orbital, as between the atoms. Most metals' empty p shells aren't projected on, so their neighbours' counts and shares take in part of that weight.", "These states are calculated without spin–orbit coupling, which would split In 5p."], "structure": {"cell": {"a": 4.515, "c": 5.952}, "sites": [["Mg", "2c", 0, 0.5, 0], ["Rh", "2e", 0, 0, 0.25], ["In", "2d", 0, 0.5, 0.5]], "relaxed_in": "r²SCAN", "starting_structure": "a calculated one from the Alexandria database"}, "values": {"filled_shells": {"Rh 4d": {"electrons_per_atom": 8.6, "centre_eV": -2.37, "lower_mark_eV": -3.8, "upper_mark_eV": -1.1}, "In 5s": {"electrons_per_atom": 1.4, "centre_eV": -5.88, "lower_mark_eV": -7.5, "upper_mark_eV": -2.2}, "In 5p": {"electrons_per_atom": 2.3, "centre_eV": -2.77, "lower_mark_eV": -5.0, "upper_mark_eV": -0.5}}, "states_at_the_fermi_level_per_eV_per_atom": 0.31, "mean_states_per_eV_per_atom_in_ranges_from_the_fermi_level": {"−1.5 to 0 eV": 0.53, "−0.3 to 0 eV": 0.33, "0 to 0.3 eV": 0.3, "0 to 1.5 eV": 0.38}, "shares_at_the_fermi_level_percent": {"In 5p": 44, "Rh 4d": 37, "In 5s": 6, "the rest": 13}, "states_at_the_fermi_level_per_eV_per_atom_of_its_element": {"Rh 4d": 0.35, "In 5s": 0.058, "In 5p": 0.41}}, "ground_state": {"method": "r²SCAN", "program": "our DFT code", "energy_above_hull_meV_per_atom": 0, "magnetic_order": "none"}, "notes_on_the_results": {"notes": ["Within 1.5 eV of the Fermi level the density of states, per eV and atom and averaged over about 0.1 eV, is highest (1.03) at −1.25 eV. Within 1.5 eV of the Fermi level it is lowest (0.29) at +0.30 eV."]}, "run_times": {"this_property": ["Our DFT code, r²SCAN single point with density of states (6 atoms, 384 k-points, 2,475-point k-mesh for the density of states): 26 s on 4 vCPUs (AMD EPYC)."]}}